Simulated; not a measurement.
{"subject": "Diffusion of one Sb adatom at a B step (with a triangular microfacet) of Pd(111)", "series": ["Adatoms at a B step (with a triangular microfacet) of Pd(111), in which the adatom changes", "Sb adatoms at a B step (with a triangular microfacet) of metals' close-packed faces, in which the substrate's metal changes"], "substrate": "The cell has Pd₉₆ and one adatom, in 10.96 × 12.85 Å at 90°, and is 24.9 Å high. It was cut from the fcc crystal (a = 3.875 Å in PBEsol), with close-packed rows along x, and its lowest 48 atoms are held. The slab is the vicinal (3 3 2) face, whose straight steps have no kinks and lie only five or six rows apart. The clean slab was relaxed in each semilocal method, also from one random shake, which found nothing lower by over 0.02 eV. No other reconstruction was tried, whatever the real face does.", "method": {"PBEsol": "Plane-wave PAW in the DFT code, with a cutoff of 420 eV (the middle of a smooth one), 3 × 3 k-points centred on Γ, Gaussian smearing of 0.15 eV extrapolated to zero, and a dipole correction. Sites and saddles were run without spin, unless a test of each found a lower magnetic state. Each site and saddle is converged to 0.03 eV/Å on DFT's own forces, and each saddle's DFT curvature along its path is negative or nearly zero, unless a doubt says otherwise. Forces had an SCF tolerance of 1e-6 eV an atom, which is looser than the default. Each energy had the default, and the program's search for lower electronic states. In a magnetic slab that search keeps the order of the slab's moments.", "r²SCAN+rVV10": "Converged in the same way at its own lattice constant (+0.4%), with a cutoff of 450 eV. Its points began at PBEsol's, and it had no search of its own for other sites or paths.", "RPBE": "Converged in the same way at its own lattice constant (+2.7%), with a cutoff of 420 eV. Its points began at PBEsol's, and it had no search of its own for other sites or paths.", "search": "The learned potential PET-MAD-S v1.6.0 and then PET-OMAD-S v1.0.0, corrected to this case's 32 PBEsol points, proposed the structures. From 19 unlike places it found 7 sites and traced 3 paths between sites, and 2 exchanges with one surface atom, of which DFT followed the lowest if it came within about 0.6 eV of the hops. Every energy here is DFT's, but which sites a saddle joins, and the stability of each point in other directions, rest on that corrected potential.", "left_out": "The energies have no zero-point or thermal part, and no spin–orbit coupling. The cell is neutral, and the surface has no defects but those named."}, "known_errors": ["Against 5 measured barriers along steps, r²SCAN+rVV10's median error is 35% (0.27 eV), and against 10 measured Ehrlich–Schwoebel barriers it is 0.15 eV (120% of their mean size), with 0.68 eV the worst. PBEsol's are 39% and 136%, and RPBE's 30% and 98%. Always guessing the median measured value would err by 18% and 0.05 eV (44%), so both miss our marks. It was noticed afterwards that one measured descent probably counts from a trap at the step's brink. Counted so, r²SCAN+rVV10's median error falls to 0.10 eV (85%), which still misses. Real steps have kinks, at which descent can be easier. On flat faces, mostly of metals, r²SCAN+rVV10's barriers have a median error of 26% against 87 measurements, which misses our mark of 20%.", "Against 26 measured adsorption energies of metal atoms, nearly all on metals, r²SCAN+rVV10's median error is 26% (0.53 eV; always guessing the measured median gives 15%), and it binds too strongly in 21. That misses our mark of 10%.", "A harder search from other starts, begun on another potential, was made for 7 random cases of this sort (1 slower one had not ended, and may do worse). It changed none of 27 barriers by over 0.03 eV, and 1 more had a value in only one of the searches. Rearranged structures are only met by chance, and it met one over 0.1 eV below the usual search's lowest in none of those cases.", "In 4 random cases at steps, one more layer with a finer k-mesh and more vacuum changed barriers by a mean of 0.02 eV (4% of their mean size) and at most 0.05 eV, and adsorption energies by a mean of 0.01 eV (1% or less of their mean size) and at most 0.01 eV. It changed one case's Ehrlich–Schwoebel barriers by more, from +0.09 to -0.06 eV by a hop, and from -0.07 to -0.16 by exchange. Wider terraces weren't tried. "], "meanings": "An adsorption energy is from the clean slab and the free atom, and is negative where the atom binds. The terrace's hop runs along the step, between the first and second rows behind the edge's own. A barrier for descending counts from the lowest site at the brink, or from the terrace's if the brink has none. An Ehrlich–Schwoebel barrier is the descent's saddle less that of the terrace's hop. In an exchange the adatom takes the place of an atom of the edge, and pushes it out to the step's foot. Exchange on the terrace and along the foot isn't covered, though on some (100) faces it is the terrace's easier move.", "doubts": ["Some of these results are doubtful; see the notes after them."], "energies_eV": {"barrier for hopping on the terrace": {"PBEsol": 0.13, "r²SCAN+rVV10": 0.132, "RPBE": 0.113}, "barrier for hopping along the step's foot": {"PBEsol": 0.607, "r²SCAN+rVV10": 0.623, "RPBE": 0.514}, "barrier for descending by a hop": {"PBEsol": 0.814, "r²SCAN+rVV10": 0.822, "RPBE": 0.742}, "barrier for descending by exchange": {"r²SCAN+rVV10": 0.046, "RPBE": 0.043}, "adsorption energy at the step's foot": {"PBEsol": -5.865, "r²SCAN+rVV10": -5.483, "RPBE": -4.569}}, "agreement_between_methods": ["The barrier for hopping along the step's foot spans 0.109 eV among these 3 methods, or 19% of their mean size.", "The adsorption energy at the step's foot spans 1.296 eV among these 3 methods, or 24% of their mean size.", "Of descent by a hop and descent by exchange, descent by exchange is lower in PBEsol, r²SCAN+rVV10 and RPBE.", "They agree on the sign of each energy that more than one of them gives."], "rates_per_second": {"about": "At 25, 100, 250 and 400 °C, for crossing one copy of that saddle from the site that its barrier counts from, by transition-state theory with no tunnelling or recrossing. Every method takes PBEsol's prefactors, which treat the adatom alone, on a held slab, as a quantum harmonic oscillator. The prefactors haven't been checked against measurements, and an error of 0.1 eV in a barrier changes a rate 49-fold at 25 °C and 5.6-fold at 400 °C.", "hopping on the terrace": {"prefactor": "2.2e12, 2.2e12, 2.2e12, 2.2e12 (from vibrations of 2.8, 3.0 and 5.5 THz at the site, and 3.7 and 5.5 THz across the saddle)", "note": "The barrier is under 3 kT from 250 °C in PBEsol, r²SCAN+rVV10 and RPBE. The motion is then no longer by separate hops, and the rate is only a scale.", "PBEsol": "1.4e10, 3.9e10, 1.2e11, 2.3e11", "r²SCAN+rVV10": "1.3e10, 3.6e10, 1.2e11, 2.3e11", "RPBE": "2.7e10, 6.6e10, 1.8e11, 3.1e11", "fastest_over_slowest": "2.1, 1.8, 1.5, 1.4"}, "hopping along the step's foot": {"prefactor": "2.0e12, 2.0e12, 2.0e12, 2.0e12 (from vibrations of 2.6, 3.9 and 4.5 THz at the site, and 4.3 and 5.3 THz across the saddle)", "PBEsol": "1.1e2, 1.3e4, 2.8e6, 5.7e7", "r²SCAN+rVV10": "5.9e1, 7.7e3, 2.0e6, 4.3e7", "RPBE": "4.1e3, 2.3e5, 2.2e7, 2.8e8", "fastest_over_slowest": "70, 30, 11, 6.5"}, "descending by a hop": {"prefactor": "2.1e12, 2.1e12, 2.1e12, 2.1e12 (from vibrations of 2.7, 3.0 and 5.4 THz at the site, and 3.9 and 5.3 THz across the saddle)", "PBEsol": "3.7e-2, 2.2e1, 3.1e4, 1.7e6", "r²SCAN+rVV10": "2.7e-2, 1.7e1, 2.6e4, 1.5e6", "RPBE": "6.1e-1, 2.0e2, 1.5e5, 5.9e6", "fastest_over_slowest": "23, 12, 5.9, 4"}, "descending by exchange": {"prefactor": "2.2e12, 2.2e12, 2.2e12, 2.2e12 (assumed to be that for hopping on the terrace, so these rates may be tenfold off or more)", "note": "The barrier is under 3 kT from 25 °C in PBEsol, r²SCAN+rVV10 and RPBE. The motion is then no longer by separate hops, and the rate is only a scale.", "PBEsol": "3.0e11, 4.5e11, 7.1e11, 9.2e11", "r²SCAN+rVV10": "3.7e11, 5.3e11, 8.0e11, 1.0e12", "RPBE": "4.1e11, 5.8e11, 8.5e11, 1.1e12", "fastest_over_slowest": "1.4, 1.3, 1.2, 1.1"}}, "sites_and_saddles_in_PBEsol": {"terrace site": {"nearest_neighbours_A": "2 Pd at 2.51, 1 Pd at 2.52", "distance_beyond_the_edge's_row_A": -3.9, "height_over_the_edge's_row_A": 2.02, "most_displaced_atom_of_the_slab": "Pd, by 0.09 Å", "adatom's_Bader_charge_e": 0.61, "adatom's_Hirshfeld_moment_muB": 0.0, "change_in_the_work_function_eV": -0.26, "atoms_around_the_adatom_A": "Sb 0.00 0.00 0.00; Pd -1.44 -0.43 -2.01; Pd 1.44 -0.43 -2.01; Pd 0.00 1.96 -1.58; Pd 0.00 -2.72 -2.40; Pd -2.75 1.91 -1.62; Pd 2.76 1.91 -1.62; Pd 0.00 0.79 -4.08"}, "saddle on the terrace": {"energy_over_the_terrace_site_eV": 0.13, "nearest_neighbours_A": "2 Pd at 2.47, 1 Pd at 2.82, 1 Pd at 2.89", "distance_beyond_the_edge's_row_A": -3.43, "height_over_the_edge's_row_A": 1.98, "most_displaced_atom_of_the_slab": "Pd, by 0.20 Å", "adatom's_Bader_charge_e": 0.59, "adatom's_Hirshfeld_moment_muB": 0.0, "change_in_the_work_function_eV": -0.24, "adatom's_rough_share_of_the_motion_along_the_path": 0.94, "atoms_around_the_adatom_A": "Sb 0.00 0.00 0.00; Pd 0.79 1.59 -1.71; Pd -0.75 -0.97 -2.14; Pd -1.95 1.37 -1.50; Pd 2.01 -0.85 -1.89; Pd -0.65 3.80 -1.34; Pd 0.70 -3.20 -2.46; Pd -3.45 -0.89 -2.05; Pd 3.49 1.46 -1.67; Pd 0.71 0.32 -4.12"}, "site at the brink": {"energy_over_the_terrace_site_eV": 0.146, "nearest_neighbours_A": "1 Pd at 2.49, 2 Pd at 2.53", "distance_beyond_the_edge's_row_A": -0.74, "height_over_the_edge's_row_A": 1.99, "most_displaced_atom_of_the_slab": "Pd, by 0.11 Å", "adatom's_Bader_charge_e": 0.55, "adatom's_Hirshfeld_moment_muB": 0.0, "change_in_the_work_function_eV": -0.2, "atoms_around_the_adatom_A": "Sb 0.00 0.00 0.00; Pd 0.00 -1.26 -2.15; Pd -1.41 1.15 -1.76; Pd 1.41 1.14 -1.76; Pd -2.76 -1.21 -2.12; Pd 2.76 -1.21 -2.12"}, "saddle of the descent by a hop": {"energy_over_the_terrace_site_eV": 0.96, "nearest_neighbours_A": "2 Pd at 2.43", "distance_beyond_the_edge's_row_A": 1.0, "height_over_the_edge's_row_A": 1.69, "most_displaced_atom_of_the_slab": "Pd, by 0.13 Å", "adatom's_Bader_charge_e": 0.52, "adatom's_Hirshfeld_moment_muB": 0.0, "change_in_the_work_function_eV": -0.24, "adatom's_rough_share_of_the_motion_along_the_path": 0.96, "atoms_around_the_adatom_A": "Sb 0.00 0.00 0.00; Pd -1.49 -0.66 -1.81; Pd 1.49 -0.66 -1.81; Pd 0.00 -2.94 -2.12; Pd 0.00 0.68 -3.69; Pd -4.14 -0.67 -1.82; Pd 4.14 -0.67 -1.82; Pd -2.75 -2.99 -2.15; Pd 2.75 -2.99 -2.15"}, "saddle of the descent by exchange": {"energy_over_the_terrace_site_eV": 0.198, "nearest_neighbours_A": "1 Pd at 2.47, 1 Pd at 2.48, 1 Pd at 2.69", "distance_beyond_the_edge's_row_A": -0.93, "height_over_the_edge's_row_A": 1.93, "most_displaced_atom_of_the_slab": "Pd, by 0.26 Å", "adatom's_Bader_charge_e": 0.55, "adatom's_Hirshfeld_moment_muB": 0.0, "change_in_the_work_function_eV": -0.18, "adatom's_rough_share_of_the_motion_along_the_path": 0.72, "atoms_around_the_adatom_A": "Sb 0.00 0.00 0.00; Pd 0.56 -1.13 -2.12; Pd -0.98 1.49 -1.72; Pd 1.79 1.22 -1.59; Pd -2.18 -0.99 -1.93; Pd 3.28 -1.06 -2.05"}, "site at the step's foot": {"nearest_neighbours_A": "1 Pd at 2.58, 2 Pd at 2.63, 2 Pd at 2.65", "distance_beyond_the_edge's_row_A": 2.34, "height_over_the_edge's_row_A": -0.05, "most_displaced_atom_of_the_slab": "Pd, by 0.15 Å", "adatom's_Bader_charge_e": 0.61, "adatom's_Hirshfeld_moment_muB": 0.0, "change_in_the_work_function_eV": -0.07, "atoms_around_the_adatom_A": "Sb 0.00 0.00 0.00; Pd 0.00 -1.01 -2.37; Pd -1.39 1.36 -1.78; Pd 1.39 1.36 -1.78; Pd 1.39 -2.23 -0.30; Pd -1.38 -2.23 -0.30; Pd 2.76 -0.94 -2.24; Pd -2.76 -0.95 -2.25; Pd 0.00 3.68 -1.45"}, "saddle along the step's foot": {"energy_over_the_terrace_site_eV": -0.371, "nearest_neighbours_A": "1 Pd at 2.46, 1 Pd at 2.47, 2 Pd at 2.70", "distance_beyond_the_edge's_row_A": 2.24, "height_over_the_edge's_row_A": -0.07, "most_displaced_atom_of_the_slab": "Pd, by 0.29 Å", "adatom's_Bader_charge_e": 0.64, "adatom's_Hirshfeld_moment_muB": 0.0, "change_in_the_work_function_eV": -0.11, "adatom's_rough_share_of_the_motion_along_the_path": 0.87, "atoms_around_the_adatom_A": "Sb 0.00 0.00 0.00; Pd 0.00 1.57 -1.90; Pd 0.00 -2.46 -0.15; Pd 1.37 -0.89 -2.14; Pd -1.38 -0.89 -2.14; Pd 2.75 -2.26 -0.27; Pd -2.75 -2.26 -0.27; Pd 2.75 1.44 -1.80; Pd -2.75 1.44 -1.80"}}, "clean_surface": {"work_function_eV": {"PBEsol": 5.19, "r²SCAN+rVV10": 5.08, "RPBE": 4.87}, "largest_Hirshfeld_moment_of_an_atom_muB": {"PBEsol": 0.0, "r²SCAN+rVV10": 0.47, "RPBE": 0.37}}, "free_atom": {"moment_muB": {"PBEsol": 3.0, "r²SCAN+rVV10": 3.0, "RPBE": 3.0}}, "notes_on_the_results": {"doubts": ["For the terrace site, saddle on the terrace, site at the brink, saddle of the descent by a hop, saddle of the descent by exchange, site at the step's foot, saddle along the step's foot and clean slab, the program warned in PBEsol that it couldn't rule out a lower magnetic state.", "For the saddle of the descent by a hop, the program warned in r²SCAN+rVV10 that it couldn't confirm the electronic state as the lowest.", "The clean slab is magnetic in r²SCAN+rVV10 (up to 0.47 μB on an atom) and RPBE (up to 0.37 μB on an atom), but not in PBEsol. That magnetism may be an error of the functional, which its values then carry."]}, "run_times": ["r²SCAN+rVV10 relaxation of a bulk metal in the DFT code (1 atoms): 9 s on 8 vCPUs (AMD EPYC).", "r²SCAN+rVV10 relaxation of a clean slab (96 atoms): 2,330 s on 16 vCPUs (Intel Xeon).", "PBEsol relaxation of a bulk metal in the DFT code (1 atoms): 7 s on 8 vCPUs (AMD EPYC).", "PBEsol relaxation of a clean slab, 2 runs (96 atoms): 336 to 835 s each on 16 vCPUs (AMD EPYC, AMD EPYC 9755).", "search for sites and paths on the learned potential PET-MAD-S v1.6.0 (97 atoms): 419 s on 8 vCPUs (AMD EPYC).", "PBEsol single points that steer the search in the DFT code, 4 runs (97 atoms): 10 to 19 s each on one H100.", "search for sites and paths on the learned potential PET-OMAD-S v1.0.0, corrected to the DFT points so far, 4 runs (97 atoms): 125 to 308 s each on 8 vCPUs (AMD EPYC, Intel Xeon).", "PBEsol points that settle a minimum, and its search for lower states, in the DFT code, 4 runs (97 atoms): 50 to 66 s each on one H100.", "PBEsol points that settle a saddle, and its search for lower states, in the DFT code, 5 runs (97 atoms): 56 to 75 s each on one H100.", "PBEsol single point of a clean slab, with the search for lower states, in the DFT code (96 atoms): 1,041 s on 16 vCPUs (AMD EPYC).", "PBEsol states of a free atom in the DFT code (1 atoms): 12 s on 8 vCPUs (AMD EPYC).", "PBEsol single points for the adatom's vibrations in the DFT code, 6 runs (97 atoms): 22 to 34 s each on one H100.", "r²SCAN+rVV10 single point of a clean slab, with the search for lower states, in the DFT code (96 atoms): 1,230 s on 16 vCPUs (AMD EPYC 9755).", "r²SCAN+rVV10 states of a free atom in the DFT code (1 atoms): 40 s on 8 vCPUs (AMD EPYC).", "r²SCAN+rVV10 points that settle a minimum, and its search for lower states, in the DFT code, 3 runs (97 atoms): 38 to 48 s each on one H100.", "r²SCAN+rVV10 points that settle a saddle, and its search for lower states, in the DFT code, 5 runs (97 atoms): 45 to 61 s each on one H100.", "RPBE relaxation of a bulk metal in the DFT code (1 atoms): 12 s on 8 vCPUs (AMD EPYC).", "RPBE relaxation of a clean slab, 2 runs (96 atoms): 258 to 980 s each on 16 vCPUs (AMD EPYC 9755).", "RPBE single point of a clean slab, with the search for lower states, in the DFT code (96 atoms): 571 s on 16 vCPUs (AMD EPYC).", "RPBE states of a free atom in the DFT code (1 atoms): 14 s on 8 vCPUs (AMD EPYC).", "RPBE points that settle a minimum, and its search for lower states, in the DFT code, 3 runs (97 atoms): 31 to 33 s each on one H100.", "RPBE points that settle a saddle, and its search for lower states, in the DFT code, 5 runs (97 atoms): 37 to 81 s each on one H100."]}